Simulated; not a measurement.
{"formula": "Ga2S3", "space_group": "Cc", "property": "relaxed structure and ground state", "method": {"name": "optB86b-vdW", "program": "VASP 6.6.1", "in_general": "The crystal is relaxed with density functional theory in VASP, a plane-wave PAW code, using optB86b-vdW, a nonlocal van der Waals functional, with spin. DFT starts from a learned potential's guess (PET-MAD or PET-OMat) where that lies near the starting structure, and from the starting structure too where the guess goes far. A few collinear magnetic orders are tried wherever a moment survives, and the relaxation keeps the starting symmetry unless such an order lowers it. All this is at 0 K, for perfectly ordered crystals, without zero-point energy, spin–orbit coupling or a Hubbard U. VASP gives the energies, forces and stresses, and our own optimiser moves the atoms and the cell, with the stress corrected for the finite cutoff."}, "values": {"volume_Å3_per_atom": 21.66, "density_g_per_cm3": 3.61, "formation_energy_eV_per_atom": -0.705, "band_gap_eV": 1.68, "least_direct_gap_eV": 1.68, "magnetic_order": "none"}, "structure": {"cell": {"a": 11.152, "b": 6.416, "c": 7.064, "beta": 121.03}, "sites": [["Ga", "4a", 0, 0.0674, 0], ["Ga", "4a", 0.1587, 0.4031, 0.4912], ["S", "4a", 0.0233, 0.4182, 0.1065], ["S", "4a", 0.2074, 0.0844, 0.6336], ["S", "4a", 0.3618, 0.4009, 0.1139]], "relaxed_in": "optB86b-vdW", "starting_structure": "a measured one from the Crystallography Open Database", "before_relaxation": {"space_group": "Cc", "cell": {"a": 11.107, "b": 6.395, "c": 7.021, "beta": 121.17}, "sites": [["Ga", "4a", 0, 0.0679, 0], ["Ga", "4a", 0.1581, 0.4023, 0.4905], ["S", "4a", 0.0262, 0.416, 0.1072], ["S", "4a", 0.2053, 0.0861, 0.6318], ["S", "4a", 0.3625, 0.4075, 0.1157]]}}, "measured": ["Measured at 294 K: a = 11.107 Å, b = 6.395 Å, c = 7.021 Å and β = 121.17° (Zeitschrift für Kristallographie - New Crystal Structures 216, 327, 2001; COD 8101056). The relaxed volume is 1.5% larger. In the measured cell, the relaxed fractional coordinates put every atom within 0.05 Å of its measured place."], "notes_on_the_results": {"notes": ["Relaxed Ga₂S₃: space group Cc, 10 atoms in the primitive cell, 21.66 Å³ per atom, 3.61 g/cm³", "Neighbours: Ga1 has 4 S at 2.22 to 2.35 Å [GaS₄ tetrahedron, angles 101 to 117°]. Ga2 has 4 S (1 at 2.22, 2 at 2.33 and 1 at 2.35 Å) [GaS₄ tetrahedron, angles 104 to 115°]. S1 has 3 Ga (1 at 2.33, 1 at 2.34 and 1 at 2.35 Å). S2 has 2 Ga at 2.22 Å (105° apart). S3 has 3 Ga (2 at 2.33 and 1 at 2.35 Å). The shortest Ga–Ga distance is 3.52 Å.", "Formation energy: −0.705 eV per atom, from α-Ga (space group Cmce) and orthorhombic S₈ (space group Fddd).", "Magnetism: no moments survive from a start with parallel spins.", "Band gap (optB86b-vdW): 1.68 eV, direct, at Γ."]}, "run_times": {"this_calculation": ["VASP, optB86b-vdW single point, 2 runs (10 atoms): 46 s (100 k-points) and 60 s (3×3×3 k-mesh, spin-polarised, light settings) on 16 vCPUs.", "The learned potential PET-OMat, finite-difference Hessian to precondition DFT's relaxation (10 atoms): 10 s on 4 vCPUs (Intel Xeon).", "VASP, optB86b-vdW relaxation (10 atoms, 3×3×3 k-mesh, 3 steps): 94 s on 16 vCPUs (Intel Xeon).", "VASP, optB86b-vdW single point with band energies (10 atoms, 48 k-points, bands at 113 k-points): 89 s on 16 vCPUs (AMD EPYC).", "Together these used 78 vCPU-minutes."]}}